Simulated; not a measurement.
{"formula": "NbNi", "space_group": "R-3m", "property": "magnetic ground state among collinear orders", "method": {"name": "r²SCAN", "program": "dft", "known_error": "On metals of V to Ni other than oxides and halides in our tests, it told rightly whether a magnet has a net moment or is an antiferromagnet in 82 of 96, made strong magnets' net moments 14% too large on average, and gave moments to 13 of 22 that have no magnetic order. Its competing phases and elements may have used any of our builds. Put on one zero, their energies agreed within 0.13 meV per atom in nine of ten, but about one magnetic run in fifty ended in another state."}, "notes": ["The moments are spins alone, and a site's is that within a sphere whose radius is about 0.4 of its atom's shortest bond.", "A label such as Nb2 counts that element's sites, in the structure's order.", "The polarisation is averaged over about 0.1 eV.", "Moments that are too large can reverse the polarisation's sign, as they do in iron.", "In our tests r²SCAN made most magnetic metals' net moments too large, a few by over half. A weak moment can be several times too large, and even a large one may not be real."], "caution": "Some of these results are doubtful; see the notes after them.", "values": {"magnetic_order": "ferromagnetic", "kind_of_order_is_decided_in_this_method": false, "net_moment_μB_per_formula_unit": 0.26, "magnetisation_T": 0.11, "site_moments_μB": {"Nb2": -0.05, "Nb3": 0.49, "Nb4": 0.04, "Nb5": -0.05, "Nb6": 0.04, "Nb7": 0.05, "Ni1": 0.56, "Ni3": 0.27}, "spin_polarisation_at_fermi_level_percent": 5, "list_of_orders": [{"order": "parallel spins", "energy_meV_per_magnetic_atom": 0}, {"order": "spins opposed in none of the Nb3–Nb3 pairs at 2.88 Å and all of the Ni3–Ni3 pairs at 13.80 Å", "energy_meV_per_magnetic_atom": 1.4}, {"order": "spins opposed in 1/3 of the Nb3–Nb3 pairs at 2.88 Å (0.2 μB on Nb and no moment on Ni)", "energy_meV_per_magnetic_atom": 35}]}, "structure": {"cell": {"a": 4.876, "c": 53.11}, "sites": [["Nb", "3a", 0, 0, 0], ["Nb", "6c", 0, 0, 0.0842], ["Nb", "6c", 0, 0, 0.1725], ["Nb", "6c", 0, 0, 0.2246], ["Nb", "6c", 0, 0, 0.2737], ["Nb", "6c", 0, 0, 0.327], ["Nb", "6c", 0, 0, 0.4182], ["Ni", "3b", 0, 0, 0.5], ["Ni", "18h", 0.1641, 0.8359, 0.6269], ["Ni", "18h", 0.1669, 0.8331, 0.1293]], "relaxed_in": "r²SCAN", "starting_structure": "a calculated one from the Materials Project"}, "ground_state": {"method": "r²SCAN", "program": "dft", "energy_above_hull_meV_per_atom": 11}, "notes_on_the_results": {"notes": ["By their coarse meshes of k-points, the list's energies can be several meV off.", "The magnetic order is undecided, since the lowest states are too close to rank with confidence. The values are for one of them.", "No state is clearly lower than this one, of those found from 56 collinear starts. The list's distances and energies, per magnetic atom, are from rougher runs with fewer k-points, on the structure relaxed from parallel spins. With the full k-points, and relaxed only where that promised a gain, the best other state lies 0.3 meV per magnetic atom lower. That is so slight that parallel spins are shown by convention. The list leaves out the state without moments, which lies at +39. The atoms that count as magnetic here are 15% of the Nb and 8% of the Ni."]}}